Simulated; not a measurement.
{"formula": "CaRhRuO6", "space_group": "P-31c", "property": "magnetic ordering temperature, exchange couplings and magnons", "method": {"name": "r²SCAN linear response, with a classical Monte Carlo", "program": "The DFT code and UppASD 6.0.2"}, "notes": ["These values belong to the calculated collinear order, which may well not be the real one, and another order would have others.", "The spins are turned slightly, with all the electrons free to relax, and the energy is mapped on E = −Σ J e·e over pairs of unit vectors, so a positive J favours parallel spins.", "The Curie–Weiss temperature is much rougher than an ordering temperature, and can have the wrong sign where couplings compete.", "A coupling's neighbours are the number of such pairs that an atom of its first site has, on average.", "The remaining notes are on the crystal's structure and ground state.", "The ground state leaves out spin–orbit coupling, which is strong on Rh and Ru, and can change or remove the moments, and with them the order and any gap.", "r²SCAN can choose the wrong magnetic order, or give one to a crystal that really has none."], "caution": "Some of these results are doubtful; see the notes after them.", "structure": {"cell": {"a": 5.18, "c": 9.759}, "sites": [["Ca", "2b", 0, 0, 0], ["Rh", "2c", "1/3", "2/3", 0.25], ["Ru", "2d", "2/3", "1/3", 0.25], ["O", "12i", 0.0046, 0.3782, 0.6425]], "relaxed_in": "r²SCAN", "starting_structure": "a calculated one from the Alexandria database"}, "values": {"neel_temperature_K": 240, "mean_field_temperature_K": 438, "curie_weiss_temperature_K": -410, "model_keeps_the_order": true, "magnon_bandwidth_meV": 187, "fastest_magnon_speed_km_per_s": 22, "slowest_magnon_speed_km_per_s": 5.1, "mean_spins_with_what_they_induce_μB": {"Rh": 1.13, "Ru": 2.1}, "chief_couplings": [{"pair": "Rh–Ru", "distance_Å": 2.99, "neighbours": 3, "spins": "opposed", "J_meV": -32.8}, {"pair": "Rh–Ru", "distance_Å": 5.98, "neighbours": 3, "spins": "opposed", "J_meV": -4.7}, {"pair": "Rh–Ru", "distance_Å": 7.12, "neighbours": 6, "spins": "parallel", "J_meV": -0.48}, {"pair": "Rh–Ru", "distance_Å": 7.12, "neighbours": 6, "spins": "parallel", "J_meV": 0.17}, {"pair": "Ru–Ru", "distance_Å": 5.72, "neighbours": 6, "spins": "opposed", "J_meV": -2.0}]}, "ground_state": {"method": "r²SCAN", "program": "dft", "energy_above_hull_meV_per_atom": 55, "magnetic_order": "antiferromagnetic", "kind_of_order_is_decided_in_this_method": false}, "notes_on_the_results": {"notes": ["In this calculation it is an insulator, with a gap of 0.18 eV. That is judged on a k-mesh, between whose points so narrow a gap may close.", "All of one atom's couplings add up to: Rh +107, Ru +120 meV. In such a sum each counts as positive where it favours this order. The model fades them out between 7 and 14 Å, and each sum is of the faded ones, though the chief couplings are given whole. In the model, parallel spins lie 117 meV per spin above this order, with the structure held.", "In the model this order is stable against every small turn, so no spiral, canting or other order lies lower.", "The magnons are from linear spin-wave theory without anisotropy. The highest magnons lie above this calculation's gap of about 0.18 eV, though the theory assumes that they lie far below the electrons' own excitations. So their bandwidth may be far too high.", "The response is on a k-mesh of 196 points, with a smearing of 0.05 eV. The DFT code warned that this smearing is too wide for a gap on that mesh, so the couplings may be far from those at 0 K.", "Moments on 4d and 5d elements, here Rh and Ru, often shrink when they're turned far, which this model leaves out.", "With the same couplings, quantum spins that all had one S would have mean-field and Curie–Weiss temperatures (S + 1)/S times as large as these classical ones. But the model's moments differ in size, and if the real spins do too, no such factor holds.", "The remaining notes are on the crystal's structure and ground state.", "The magnetic order is undecided, since the lowest states are too close to rank with confidence.", "Without a U, the gap in r²SCAN of a compound with moments on an open d shell can be several times too narrow."]}, "run_times": {"this_property": ["r²SCAN single point (18 atoms, 75 k-points, spin-polarised, light settings): 25 s on 4 vCPUs (AMD EPYC).", "r²SCAN single point with exchange couplings (18 atoms, 196 k-points, spin-polarised): 28 min on 16 vCPUs (Intel Xeon).", "UppASD, classical Heisenberg Monte Carlo temperature scan with the model's ground state and spin waves (4 spins and 398 couplings per cell, supercells of some thousands of spins): 12 min on 2 vCPUs (AMD EPYC).", "Together these used 7.8 vCPU-hours."]}}